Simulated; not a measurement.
{"formula": "BaBi2Te4", "space_group": "Cmcm", "property": "infrared spectrum", "method": {"name": "r²SCAN+rVV10, from the harmonic vibrations at Γ and the Born charges, with the response to a field in r²SCAN", "program": "dft", "known_error": "In our tests of r²SCAN on 200 measured infrared and Raman lines of 41 crystals, half of the frequencies were within 1.6% and nine in ten within 7%, soft ones worst, but no intensity was compared with a measurement."}, "notes": ["By symmetry, the optical modes are 6Ag + 4B1g + 2B2g + 6B3g, seen in Raman spectra alone; 7B1u + 7B2u + 4B3u, seen in infrared spectra alone; and 3Au, seen in neither.", "Only a few kinds of bond are examined in naming a mode's motion, so it may also stretch others.", "The lines are at their harmonic, transverse frequencies, and a negative one is imaginary. Stability away from Γ wasn't calculated. Intensities are areas, averaged over directions and for a mole of the formula as it's written. A relative one has the largest as 100, and is null where symmetry forbids the line. Brackets give the direction of the field that is absorbed. Only the main shares of the kinetic energy are given.", "The remaining notes are on the crystal's structure and ground state.", "Without spin–orbit coupling, the gap in r²SCAN+rVV10 of a compound of Pb, Bi or Po can be far wider than the real one, as it is in PbTe and Bi₂Te₃.", "With spin–orbit coupling a gap in r²SCAN+rVV10 is usually too narrow, so it needn't be nearer the real one than the gap without."], "caution": "Some of these results are doubtful; see the notes after them.", "structure": {"cell": {"a": 4.537, "b": 14.76, "c": 15.5}, "sites": [["Ba", "4c", 0, 0.1119, 0.25], ["Bi", "8f", 0, 0.365, 0.0686], ["Te", "4a", 0, 0, 0], ["Te", "4c", 0, 0.4426, 0.25], ["Te", "8f", 0, 0.2703, 0.6137]], "relaxed_in": "r²SCAN+rVV10", "starting_structure": "a calculated one from the Alexandria database"}, "values": {"infrared_active_lines": 18, "strongest_line_cm-1": null, "as_calculated_for_the_unstable_structure": {"strongest_line_cm-1": 25, "its_intensity_km_per_mol": 906, "total_intensity_km_per_mol": 3212, "highest_polar_longitudinal_frequency_cm-1": 148, "lines": [{"frequency_cm-1": -23, "symmetry": "B1u (∥ c)", "relative_intensity": 2, "raman_active": false, "kinetic_energy": "Te 72%, Ba 17%"}, {"frequency_cm-1": 13, "symmetry": "B2u (∥ b)", "relative_intensity": 3, "raman_active": false, "kinetic_energy": "Te 96%"}, {"frequency_cm-1": 20, "symmetry": "Au", "relative_intensity": null, "raman_active": false, "kinetic_energy": "Bi 95%"}, {"frequency_cm-1": 24, "symmetry": "B1u (∥ c)", "relative_intensity": 7, "raman_active": false, "kinetic_energy": "Bi 58%, Te 42%"}, {"frequency_cm-1": 25, "symmetry": "B3u (∥ a)", "relative_intensity": 100, "raman_active": false, "kinetic_energy": "Bi 59%, Te 31%", "motion": "stretches Bi–Te"}, {"frequency_cm-1": 37, "symmetry": "B1g", "relative_intensity": null, "raman_active": true, "kinetic_energy": "Te 52%, Ba 30%, Bi 18%"}, {"frequency_cm-1": 39, "symmetry": "Ag", "relative_intensity": null, "raman_active": true, "kinetic_energy": "Ba 45%, Te 35%, Bi 20%"}, {"frequency_cm-1": 39, "symmetry": "B3g", "relative_intensity": null, "raman_active": true, "kinetic_energy": "Bi 55%, Ba 25%, Te 20%"}, {"frequency_cm-1": 43, "symmetry": "Au", "relative_intensity": null, "raman_active": false, "kinetic_energy": "Te 96%", "motion": "stretches Bi–Te"}, {"frequency_cm-1": 50, "symmetry": "B3g", "relative_intensity": null, "raman_active": true, "kinetic_energy": "Ba 49%, Te 33%, Bi 18%"}, {"frequency_cm-1": 50, "symmetry": "B2g", "relative_intensity": null, "raman_active": true, "kinetic_energy": "Bi 88%"}, {"frequency_cm-1": 51, "symmetry": "B1g", "relative_intensity": null, "raman_active": true, "kinetic_energy": "Bi 70%, Te 24%"}, {"frequency_cm-1": 54, "symmetry": "B2u (∥ b)", "relative_intensity": 3, "raman_active": false, "kinetic_energy": "Te 51%, Bi 45%"}, {"frequency_cm-1": 56, "symmetry": "B3u (∥ a)", "relative_intensity": 50, "raman_active": false, "kinetic_energy": "Te 89%"}, {"frequency_cm-1": 62, "symmetry": "B1u (∥ c)", "relative_intensity": 2, "raman_active": false, "kinetic_energy": "Ba 61%, Te 28%"}, {"frequency_cm-1": 64, "symmetry": "Ag", "relative_intensity": null, "raman_active": true, "kinetic_energy": "Bi 64%, Te 36%"}, {"frequency_cm-1": 70, "symmetry": "B2u (∥ b)", "relative_intensity": 0, "raman_active": false, "kinetic_energy": "Ba 42%, Te 38%, Bi 20%"}, {"frequency_cm-1": 76, "symmetry": "B1u (∥ c)", "relative_intensity": 36, "raman_active": false, "kinetic_energy": "Te 69%, Bi 26%", "motion": "stretches Bi–Te"}, {"frequency_cm-1": 82, "symmetry": "B3g", "relative_intensity": null, "raman_active": true, "kinetic_energy": "Bi 55%, Te 27%, Ba 18%"}, {"frequency_cm-1": 89, "symmetry": "B2u (∥ b)", "relative_intensity": 75, "raman_active": false, "kinetic_energy": "Te 58%, Bi 40%", "motion": "stretches Bi–Te"}, {"frequency_cm-1": 91, "symmetry": "B1g", "relative_intensity": null, "raman_active": true, "kinetic_energy": "Te 61%, Ba 32%"}, {"frequency_cm-1": 93, "symmetry": "B3g", "relative_intensity": null, "raman_active": true, "kinetic_energy": "Te 78%, Bi 21%", "motion": "stretches Bi–Te"}, {"frequency_cm-1": 94, "symmetry": "Ag", "relative_intensity": null, "raman_active": true, "kinetic_energy": "Te 62%, Bi 33%"}, {"frequency_cm-1": 95, "symmetry": "B3u (∥ a)", "relative_intensity": 11, "raman_active": false, "kinetic_energy": "Te 51%, Ba 49%"}, {"frequency_cm-1": 98, "symmetry": "B1u (∥ c)", "relative_intensity": 32, "raman_active": false, "kinetic_energy": "Te 52%, Bi 48%", "motion": "stretches Bi–Te"}, {"frequency_cm-1": 102, "symmetry": "B2g", "relative_intensity": null, "raman_active": true, "kinetic_energy": "Te 88%", "motion": "stretches Bi–Te"}, {"frequency_cm-1": 106, "symmetry": "Au", "relative_intensity": null, "raman_active": false, "kinetic_energy": "Te 99%", "motion": "stretches Bi–Te"}, {"frequency_cm-1": 107, "symmetry": "Ag", "relative_intensity": null, "raman_active": true, "kinetic_energy": "Bi 39%, Te 36%, Ba 25%", "motion": "stretches Bi–Te"}, {"frequency_cm-1": 109, "symmetry": "B1g", "relative_intensity": null, "raman_active": true, "kinetic_energy": "Te 63%, Ba 33%"}, {"frequency_cm-1": 111, "symmetry": "B3u (∥ a)", "relative_intensity": 7, "raman_active": false, "kinetic_energy": "Te 81%, Ba 18%"}, {"frequency_cm-1": 112, "symmetry": "B1u (∥ c)", "relative_intensity": 2, "raman_active": false, "kinetic_energy": "Te 96%", "motion": "stretches Bi–Te"}, {"frequency_cm-1": 114, "symmetry": "Ag", "relative_intensity": null, "raman_active": true, "kinetic_energy": "Te 67%, Ba 24%"}, {"frequency_cm-1": 115, "symmetry": "B2u (∥ b)", "relative_intensity": 4, "raman_active": false, "kinetic_energy": "Te 72%, Ba 24%"}, {"frequency_cm-1": 117, "symmetry": "B2u (∥ b)", "relative_intensity": 0, "raman_active": false, "kinetic_energy": "Te 86%"}, {"frequency_cm-1": 122, "symmetry": "B3g", "relative_intensity": null, "raman_active": true, "kinetic_energy": "Te 64%, Bi 36%", "motion": "stretches Bi–Te"}, {"frequency_cm-1": 122, "symmetry": "B1u (∥ c)", "relative_intensity": 17, "raman_active": false, "kinetic_energy": "Te 95%", "motion": "stretches Bi–Te"}, {"frequency_cm-1": 128, "symmetry": "Ag", "relative_intensity": null, "raman_active": true, "kinetic_energy": "Te 65%, Bi 34%", "motion": "stretches Bi–Te"}, {"frequency_cm-1": 129, "symmetry": "B2u (∥ b)", "relative_intensity": 1, "raman_active": false, "kinetic_energy": "Te 52%, Bi 47%", "motion": "stretches Bi–Te"}, {"frequency_cm-1": 137, "symmetry": "B3g", "relative_intensity": null, "raman_active": true, "kinetic_energy": "Te 79%, Bi 15%", "motion": "stretches Bi–Te"}]}}, "ground_state": {"method": "r²SCAN+rVV10", "program": "dft", "energy_above_hull_meV_per_atom": 50, "magnetic_order": "none"}, "notes_on_the_results": {"notes": ["No line or strength counts as a value, since the structure is unstable.", "The Born charges, as means over directions and each element's atoms, are 3.15 for Ba, 6.46 for Bi and −4.02 for Te. A line's dipole needn't follow from the mean Born charges, since their principal values run from 4.17 to 8.21 for Bi and from −7.34 to −1.63 for Te.", "An imaginary frequency means that in r²SCAN+rVV10 the crystal would distort along that vibration. Moving the atoms along the vibration at 23i cm⁻¹ would lower the space group to Cmc2_1.", "Spin–orbit coupling closes the gap in r²SCAN+rVV10, so these values, which leave it out, may be far off.", "The remaining notes are on the crystal's structure and ground state.", "Spin–orbit coupling takes the ground state's density of states at the Fermi level from 0.00 to 0.07 per eV per atom."]}, "run_times": {"this_property": ["r²SCAN+rVV10 finite-difference Γ-point phonons with their ground state, 2 runs (14 atoms): 2.7 min (48 k-points) and 6.4 min (192 k-points) on 16 vCPUs (Intel Xeon).", "r²SCAN DFPT permittivity and Born charges with their ground state (14 atoms, 48 k-points, 225-point k-mesh for the density and further k-points of its own for the field's response): 4.5 min on 16 vCPUs (Intel Xeon).", "Together these used 3.6 vCPU-hours."]}}